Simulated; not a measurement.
{"formula": "LaAs2P", "space_group": "Pm", "property": "Seebeck coefficient against doping and temperature", "of": {"carriers": "holes"}, "method": {"name": "Boltzmann equation at a constant relaxation time, on r²SCAN's bands with spin–orbit coupling", "program": "The DFT code and BoltzTraP2 26.3.1", "known_error": "In our tests on six undoped semimetals at 300 K, it had the wrong sign in four, and missed the measured coefficients by 9 to 177 μV/K. In later tests with the DFT code on ScAs and WSi₂, whose bands overlap by over 1 eV, it had the right signs, and missed their small coefficients by up to 7 μV/K. In our tests on 18 doped crystals with gaps under 1 eV in r²SCAN, it missed 76 measured coefficients by 24 μV/K in the median, and nine in ten by under 100."}, "notes": ["BoltzTraP2 interpolated the bands from 646 k-points that symmetry leaves distinct, and misses further points near the edges by about 3 meV.", "Each mass is that of one parabolic band with as many holes and the same conductivity or Seebeck coefficient. Those are of the holes alone, and count the undoped crystal's own among them.", "The values without an axis are for grains of all orientations side by side. In so low a symmetry the axes are the conductivity's principal ones, which are found anew at each doping and temperature.", "While one sign of carrier conducts, the coefficient depends on how the relaxation time changes with energy, and not on its length. The second set of values has scattering in proportion to the density of states, which in doped crystals missed measurements by more, nearly always falling short, and sometimes had the wrong sign. Among undoped semimetals it had the measured sign in CoSi, NbP, NbAs, TaAs and ScAs, but on r²SCAN's bands not in Fe₂VAl.", "Doping only moves the Fermi level in the static crystal's bands, which is crude at 10²¹ per cm³. Phonon drag and polarons are left out, and whether the crystal can be so doped or so heated isn't calculated."], "caution": "Some of these results are doubtful; see the notes after them.", "values": {"net_doping_per_cm3": [1e+18, 1e+19, 1e+20, 1e+21], "seebeck_coefficient_microvolt_per_K": {"300 K": [-3, 78, 154, 82], "600 K": [-28, -10, 135, 133], "900 K": [-34, -27, 45, 153]}, "seebeck_coefficient_with_scattering_by_density_of_states_microvolt_per_K": {"300 K": [-30, -29, -63, 8], "600 K": [-57, -58, -66, -41], "900 K": [-62, -63, -72, -68]}, "seebeck_coefficient_by_axis_microvolt_per_K": {"best conducting": {"300 K": [14, 88, 147, 79], "600 K": [-24, -4, 138, 129], "900 K": [-45, -37, 38, 148]}, "second": {"300 K": [-64, 17, 154, 86], "600 K": [-65, -53, 83, 136], "900 K": [-47, -43, 10, 151]}, "third": {"300 K": [178, 211, 184, 90], "600 K": [143, 170, 249, 143], "900 K": [116, 127, 202, 172]}}, "conductivity_over_relaxation_time_1e18_per_ohm_m_s": {"300 K": [2.7, 2.9, 8.7, 46], "600 K": [7.8, 7.6, 8.7, 41], "900 K": [15, 14, 14, 38]}, "conductivity_over_relaxation_time_by_axis_1e18_per_ohm_m_s": {"best conducting": {"300 K": [4.9, 5.4, 16, 82], "600 K": [13, 13, 16, 73], "900 K": [26, 26, 24, 67]}, "second": {"300 K": [2.7, 2.4, 6.2, 33], "600 K": [8.4, 8.0, 7.5, 31], "900 K": [15, 14, 13, 29]}, "third": {"300 K": [0.48, 0.72, 3.4, 22], "600 K": [1.4, 1.5, 3.0, 20], "900 K": [3.0, 3.1, 3.9, 18]}}, "undoped_seebeck_coefficient_microvolt_per_K": {"300 K": -13, "600 K": -30, "900 K": -35}, "undoped_seebeck_coefficient_with_scattering_by_density_of_states_microvolt_per_K": {"300 K": -30, "600 K": -57, "900 K": -62}, "undoped_seebeck_coefficient_by_axis_microvolt_per_K": {"best conducting": {"300 K": 4, "600 K": -26, "900 K": -45}, "second": {"300 K": -72, "600 K": -66, "900 K": -47}, "third": {"300 K": 170, "600 K": 140, "900 K": 114}}, "undoped_conductivity_over_relaxation_time_1e18_per_ohm_m_s": {"300 K": 2.7, "600 K": 7.8, "900 K": 15}, "undoped_conductivity_over_relaxation_time_by_axis_1e18_per_ohm_m_s": {"best conducting": {"300 K": 4.9, "600 K": 13, "900 K": 26}, "second": {"300 K": 2.8, "600 K": 8.5, "900 K": 15}, "third": {"300 K": 0.46, "600 K": 1.4, "900 K": 3.0}}, "undoped_carriers_of_each_sign_per_cm3": {"300 K": 6.2e+18, "600 K": 3.1e+19, "900 K": 7.5e+19}, "fermi_level_below_the_valence_band_top_eV": {"300 K": [0.01, 0.03, 0.1, 0.2], "600 K": [-0.04, -0.03, 0.03, 0.18], "900 K": [-0.09, -0.08, -0.03, 0.14]}, "conductivity_mass_in_electron_masses": {"300 K": [0.18, 0.2, 0.33, 0.62], "600 K": [0.45, 0.46, 0.5, 0.69], "900 K": [0.64, 0.64, 0.65, 0.77]}, "seebeck_mass_in_electron_masses": {"300 K": [0.6, 0.71, 1.5, 2.9], "600 K": [1.8, 1.8, 2.0, 2.6], "900 K": [2.3, 2.3, 2.3, 2.4]}, "highest_power_factor_over_relaxation_time_1e10_W_per_m_K2_s": {"300 K": 33, "600 K": 73, "900 K": 89}, "doping_at_that_power_factor_per_cm3": {"300 K": 7e+20, "600 K": 1e+21, "900 K": 1e+21}, "seebeck_coefficient_at_that_power_factor_microvolt_per_K": {"300 K": 99, "600 K": 135, "900 K": 153}, "with_a_coefficient_of_at_least_100_microvolt_per_K": {"highest_power_factor_over_relaxation_time_1e10_W_per_m_K2_s": {"300 K": 33}, "doping_at_that_power_factor_per_cm3": {"300 K": 6e+20}, "seebeck_coefficient_at_that_power_factor_microvolt_per_K": {"300 K": 100}}, "overlap_of_these_bands_eV": 0.04}, "structure": {"cell": {"a": 4.241, "b": 4.035, "c": 5.927, "beta": 110.02}, "sites": [["La", "1a", 0, 0, 0], ["As", "1a", 0.2852, 0, 0.5716], ["As", "1b", 0.6301, 0.5, 0.5284], ["P", "1b", 0.5515, 0.5, 0.1267]], "relaxed_in": "r²SCAN", "starting_structure": "a calculated one from the Alexandria database"}, "ground_state": {"method": "r²SCAN", "program": "dft", "energy_above_hull_meV_per_atom": 43, "magnetic_order": "none"}, "notes_on_the_results": {"notes": ["The undoped crystal's own electrons and holes change the coefficient by 10 μV/K or more up to 10¹⁹ per cm³ at 300 K, up to 10²⁰ at 600 K and up to 10²¹ at 900 K, and the second set's often at heavier doping and lower temperature too. Those values, of which some even have their sign reversed, hang on the overlap, and on giving electrons and holes the same relaxation time. r²SCAN can close a real gap. HSE06 gives these bands no gap.", "The bands have an overlap of 0.04 eV, against a gap or overlap of under 0.05 eV without spin–orbit coupling. A narrow gap or an overlap can change much with the method, and these results with it. r²SCAN puts empty f bands too low and filled ones too high, so these results would be unreliable if the narrow f bands of La lay near a band edge, which this calculation doesn't tell.", "Within 0.3 eV of their top, the valence bands have maxima at a point near k = (0.52, 0.07, −0.22) (4 valleys, in one spin–orbit branch), at a point near k = (0.52, 0.07, −0.24) (4 valleys, in one spin–orbit branch, 0.08 eV lower), at a point near k = (0.11, 0.06, −0.1) (2 valleys, in one spin–orbit branch, 0.09 eV lower), at a point near k = (0.08, 0.09, 0.24) (4 valleys, in one spin–orbit branch, 0.11 eV lower) and further off at other points. Here k is in the reciprocal axes of the conventional cell. Valleys with a barrier of under 15 meV between them count as one. Where the coupling parts the spins, a valley that is named for a point may lie beside it.", "If the real crystal has a gap, even HSE06 may leave it too narrow or closed, since the structure was relaxed without one, which can move the bonds that set it.", "The undoped values hang on the overlap, and the coefficient above all on the assumption that electrons and holes have the same relaxation time.", "The highest power factor is sought among the dopings of 10¹⁷ to 10²¹ per cm³ that give the coefficient the carriers' own sign, and leave the Fermi level within 0.5 eV of the overlap. At 900 K it is still rising at one of those limits. At 300 K its coefficient is under 100 μV/K in size, so the carriers' own conduction of heat would leave a poor thermoelectric.", "The remaining notes are on the crystal's structure and ground state.", "The ground state's bands, in r²SCAN, touch or overlap only slightly, and that functional can close a real gap."]}, "run_times": {"this_property": ["r²SCAN+SOC single point with band energies, 3 runs (4 atoms, 180 k-points): from 12 s (bands at 261 k-points) to 16 s (bands at 298 k-points) on 16 vCPUs, summing to 42 s.", "BoltzTraP2, band interpolation and Boltzmann transport (4 atoms, 8 bands, 646 irreducible k-points): 11 s on 4 vCPUs (Intel Xeon).", "BoltzTraP2, band interpolation and search for valleys (4 atoms, 8 bands, 646 irreducible k-points): 8 s on 4 vCPUs (Intel Xeon).", "Together these used 12 vCPU-minutes."]}}